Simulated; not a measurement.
{"formula": "Mg3Au2Ga", "space_group": "P4/mmm", "property": "Bader charges", "method": {"name": "r²SCAN, with Bader's analysis of the density", "program": "our DFT code", "known_error": "In our tests on over 100 crystals, our DFT code's and VASP's mean charges of an element differed by 0.01 e in the median, and by about 0.3 e at most, in perchlorates, where our DFT code's match a calculation with all the electrons."}, "notes": ["A Bader charge is not an oxidation state: in a salt it's usually smaller, and in an alloy it also counts how the atoms share the space.", "Our own script averages the atoms' charges, and gives any maximum of the density on a bond between two like atoms of a non-metal or metalloid to those atoms.", "Electrons between the atoms, as in an electride, count as an atom's unless the density has a maximum there.", "The values leave out spin–orbit coupling."], "structure": {"cell": {"a": 3.28, "c": 9.962}, "sites": [["Mg", "1a", 0, 0, 0], ["Mg", "2g", 0, 0, 0.3241], ["Au", "2h", 0.5, 0.5, 0.1654], ["Ga", "1d", 0.5, 0.5, 0.5]], "relaxed_in": "r²SCAN", "starting_structure": "a calculated one from the Alexandria database"}, "values": {"mean_charges_e": {"Mg": 1.6, "Au": -1.75, "Ga": -1.3}, "mean_basin_volumes_Å3": {"Mg": 5.9, "Au": 30.3, "Ga": 28.9}}, "ground_state": {"method": "r²SCAN", "program": "our DFT code", "energy_above_hull_meV_per_atom": 29, "magnetic_order": "none"}, "run_times": {"this_property": ["Our DFT code, r²SCAN single point with Bader charges (6 atoms, 864 k-points): 12 s on 4 vCPUs (AMD EPYC)."]}}